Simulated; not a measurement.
{"material": "amorphous Sn₇₈Ga₁₃Zn₉ oxide", "nominal_atomic_percent": {"Ga": 4.57, "O": 64.85, "Sn": 27.42, "Zn": 3.16}, "how_its_cells_were_made": "The learned potential PET-MAD-S 1.6 cooled 6 melts of about 98 atoms (starting temperature 3100 to 3700 K) at 68 to 82 K/ps, with its pressure corrected to DFT's, to 45% of their starting temperature, and then to 300 K in a few ps. VASP, in r²SCAN+rVV10 without spin, then relaxed each glass's atoms and volume at 0 K. Springs kept the hot anions from pairing. So fast a quench leaves more disorder than a real glass has, and the composition may really crystallise or unmix.", "cell": "Number 6 of 6. One cell's values scatter about the glass's.", "atoms_in_the_cell": {"Ga": 4, "O": 63, "Sn": 27, "Zn": 3}, "structure": {"method": "A learned potential's quench, last relaxed in r²SCAN+rVV10 by our DFT code.", "cubic_cell_side_angstrom": 10.701, "positions_angstrom": {"Ga": [[0.7, 1.06, 7.6], [8.68, 6.39, 9.14], [8.11, 8.29, 6.31], [4.16, 8.9, 4.3]], "O": [[8.56, 3.62, 9.94], [6.59, 4.51, 1.71], [3.6, 7.99, 7.9], [3.93, 1.25, 0.17], [2.44, 0.07, 1.72], [10.68, 7.9, 2.56], [5.13, 7.17, 1.75], [4.23, 5.49, 3.77], [7.22, 6.25, 3.9], [8.7, 3.99, 5.95], [7.2, 6.41, 10.39], [9.9, 7.23, 10.35], [8.98, 7.82, 7.91], [8.25, 3.21, 3.48], [1.37, 1.95, 0.07], [3.97, 9.81, 6.26], [4.55, 6.68, 9.96], [0.46, 2.95, 3.39], [10.29, 10.27, 7.32], [8.1, 0.52, 2.45], [1.45, 4.08, 6.22], [10.45, 2.45, 8.39], [7.0, 9.76, 6.87], [5.26, 0.94, 7.81], [7.66, 1.97, 7.41], [2.74, 8.17, 3.15], [0.69, 4.52, 0.28], [9.14, 5.64, 2.1], [3.81, 0.06, 4.03], [5.93, 3.91, 4.85], [1.12, 1.12, 5.78], [3.48, 2.58, 6.04], [3.73, 4.51, 1.35], [7.44, 8.36, 1.49], [6.69, 7.14, 6.63], [4.9, 5.11, 7.26], [5.45, 10.03, 1.74], [5.83, 3.69, 10.02], [7.5, 5.23, 8.11], [10.01, 5.19, 8.34], [9.15, 1.24, 5.03], [1.03, 7.98, 8.35], [2.12, 0.28, 8.42], [6.01, 8.91, 4.31], [1.99, 6.93, 0.62], [4.42, 7.47, 5.5], [10.13, 6.26, 5.28], [1.09, 9.0, 5.13], [3.43, 9.06, 10.45], [3.42, 2.54, 3.3], [5.75, 2.17, 2.02], [1.44, 5.74, 2.88], [9.24, 2.25, 1.15], [3.3, 3.17, 9.01], [6.2, 1.15, 4.8], [6.67, 1.28, 10.15], [2.0, 6.72, 5.93], [8.82, 9.01, 4.8], [2.1, 5.56, 8.44], [0.66, 9.66, 0.11], [8.86, 10.39, 9.6], [0.07, 0.04, 3.25], [6.07, 9.17, 9.18]], "Sn": [[0.12, 6.22, 1.21], [4.57, 0.92, 5.83], [7.19, 9.66, 3.02], [0.56, 5.9, 7.02], [1.85, 2.67, 4.7], [10.17, 9.0, 9.15], [5.69, 5.95, 5.23], [7.26, 6.4, 1.84], [7.53, 2.52, 5.25], [2.3, 0.14, 10.36], [3.3, 6.34, 2.14], [7.28, 0.18, 8.52], [2.66, 7.32, 9.46], [5.01, 3.84, 2.92], [8.73, 3.61, 7.89], [10.31, 10.33, 5.26], [4.23, 0.85, 2.23], [10.41, 2.91, 10.39], [5.39, 8.58, 0.29], [0.95, 7.14, 4.27], [1.09, 9.45, 2.14], [3.13, 4.21, 7.34], [5.84, 5.45, 9.15], [9.58, 1.74, 3.07], [7.28, 2.81, 0.74], [5.31, 8.58, 7.18], [4.92, 2.06, 9.38]], "Zn": [[2.21, 8.69, 6.73], [2.5, 3.58, 0.26], [8.88, 5.05, 4.14]]}}, "density": {"method": "The volume that VASP's r²SCAN+rVV10 gave after the learned potential's quench.", "known_error": "It was 4% from the measured density (root mean square) in 45 oxide glasses and dense films.", "g_per_cm3": 6.35}, "thermal_conductivity": {"method": "Calculated by the harmonic theory of Allen and Feldman, in r²SCAN+rVV10 without spin, by our plane-wave PAW DFT code. That relaxed the cell's atoms again at its volume, to 0.003 eV/Å, and found its force constants by perturbation theory, at 500 eV and Γ. They were interpolated to 4×4×4 wavevectors, with the long-ranged forces of the Born charges. A mode's diffusivity sums its couplings to the others by the heat flux, and we gave that sum's delta function a Gaussian's standard deviation of 1.1 meV, which is four spacings of the lower half of the modes. The modes have Bose–Einstein statistics, and the structure is frozen at every temperature. Anharmonicity, the long free paths of sound waves, any electrons' heat and a film's interfaces are left out.", "known_error": "It usually reads low, and it failed its check on films. For about 55 bulk oxide glasses at room temperature, it gave a median 0.8 of the measured value, and 0.65 to 1.1 for eight in ten. About a quarter of those were measured as diffusivities, which we multiplied by our own heat capacities. For 19 oxide and nitride films the median was 0.8 too, but that range was 0.5 to 1.6, and it predicted the changes between one laboratory's films no better than assuming none. In–Zn and In–Ga–Zn oxides read 0.45 to 0.75, and no oxide of Hf or Zr could be checked. Other temperatures are nearly unchecked, and the cold values can be much lower still, as Si₃N₄'s was at 100 K.", "at_300_k_w_per_m_k": 0.789, "along_x_y_and_z_at_300_k_w_per_m_k": [0.772, 0.807, 0.788], "by_temperature_w_per_m_k": {"100 K": 0.425, "150 K": 0.569, "200 K": 0.669, "250 K": 0.739, "300 K": 0.789, "400 K": 0.851, "500 K": 0.885, "600 K": 0.906}}, "dielectric_response": {"method": "Perturbation theory in r²SCAN+rVV10 by our DFT code, on a shifted 2×2×2 mesh, with the ions' part from the harmonic modes at Γ. One soft mode can dominate that part in a cell.", "known_error": "These weren't themselves checked against measurements. In 356 oxide cells both constants were a median 2% above those of a method in VASP, whose static constant erred by about 25% against measured oxides. That one was 1.6 to 1.8 times too high for five of nine films with much La or Zr, and only 0.4 to 0.6 of the four highest measured constants, those of Nb₂O₅, SrTa₂O₆, LaLuO₃ and a bismuth borate.", "electronic_dielectric_constant": 4.24, "static_dielectric_constant": 14.4, "mean_born_charges_e": {"Ga": 3.01, "O": -2.05, "Sn": 4.09, "Zn": 2.33}}, "run_times": ["r²SCAN+rVV10 relaxation, perturbation theory with a field and Allen–Feldman sums in our DFT code (97 atoms): 593 s on 16 vCPUs (AMD EPYC)."]}